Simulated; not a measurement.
{"formula": "Al4Sb3As", "space_group": "P-43m", "property": "point defect", "of": {"defect": "As on Al's site"}, "method": {"name": "HSE06 supercell at one k-point, with the atoms relaxed from where r²SCAN+rVV10 left them after a search in PBEsol, and corrected for its size, with r²SCAN+rVV10's changes of energy in a larger supercell of 96 atoms", "program": "VASP 6.6.1, with our DFT code for the band gap and the permittivities, and pydefect 0.10.1 for the correction", "known_error": "This sort of defect wasn't checked systematically, but donors' levels deeper than 0.1 eV were 0.3 eV from measured ones on average, and anion vacancies' 0.5 eV; those tests had no larger supercell and no relaxation in the hybrid."}, "notes": ["Charges from +2 to −4 were calculated, in a supercell of 48 atoms whose images lie 10.5 Å apart. There, at one mean-value k-point, away from Γ, VASP relaxed 26 defect structures with PBEsol, and then, with r²SCAN+rVV10, the best at each charge that the defect held. A relaxation stops, often at its first step in the second functional, once it is predicted to gain under 4 meV more in the first or 8 meV in the second, and that gain is counted. One that runs out of steps may have up to 50 meV left. The size correction (after Kumagai and Oba) uses a static permittivity of 11.3.", "Only the nearest neighbours are listed, so longer bonds may be left out.", "The remaining notes are on the crystal's structure and ground state.", "Without spin–orbit coupling, a narrow gap in r²SCAN+rVV10 of a compound of Sb, Te, Hg or Tl can be too wide as well as too narrow.", "With spin–orbit coupling a gap in r²SCAN+rVV10 is usually too narrow, so it needn't be nearer the real one than the gap without."], "caution": "Some of these results are doubtful; see the notes after them.", "structure": {"cell": {"a": 6.035}, "sites": [["Al", "4e", 0.2402, 0.2402, 0.2402], ["Sb", "3c", 0, 0.5, 0.5], ["As", "1a", 0, 0, 0]], "relaxed_in": "r²SCAN+rVV10", "starting_structure": "an ordered model of a disordered alloy, made by putting other elements into a structure from the Materials Project or the Crystallography Open Database and relaxing it with the learned potential PET-OMat"}, "values": {"host_band_gap_eV": 1.44, "stable_charges": [2, 1, 0], "transition_levels": [{"charges": "+2/+1", "above_valence_band_eV": 0.27, "below_conduction_band_eV": 1.16}, {"charges": "+1/0", "above_valence_band_eV": 0.68, "below_conduction_band_eV": 0.75}], "capture_of_a_carrier": {"charge_before": 1, "captures": "electron", "zero_phonon_line_eV": 0.75, "relaxation_energy_eV": 0.13, "mean_phonon_energy_meV": 26, "huang_rhys_factor": 5.1, "classical_barrier_to_nonradiative_capture_eV": 0.75, "emission_peak_if_radiative_eV": 0.62, "emission_width_at_300_K_eV": 0.2}}, "ground_state": {"method": "r²SCAN+rVV10", "program": "our DFT code", "energy_above_hull_meV_per_atom": 25, "magnetic_order": "none"}, "notes_on_the_results": {"notes": ["VASP then relaxed the perfect cell and seven of the defect's structures in HSE06, on the same lattice but without dispersion forces. The perfect cell's atoms moved by up to 0.01 Å, which gained 0.01 eV, and the defect's structures were given the same moves beforehand. The valence-band top is the perfect cell's highest level, moved by r²SCAN's step from its k-point to the true top. The gap of 1.44 eV is HSE06's by our DFT code on r²SCAN's structure, plus the 0.02 eV by which relaxing widened it at the cell's k-point. These values leave out spin–orbit coupling, which narrows the ground state's gap by 0.18 eV.", "With r²SCAN+rVV10, VASP also relaxed the states that are stable or nearly so in a larger supercell, of 96 atoms whose images lie 14.8 Å apart, and corrected them likewise. That changed their energies by +0.02 eV at +2, +0.01 eV at +1 and +0.04 eV at 0. HSE06 wasn't run in that cell, and its energies at those charges are given the same changes.", "As the Fermi level rises through the gap, the defect's charge goes from +2 to +1, then 0. (+2/+1) lies 0.27 eV above the valence-band top and 1.16 eV below the conduction-band bottom. (+1/0) lies 0.68 eV above the valence-band top and 0.75 eV below the conduction-band bottom. No negative state was found to be stable in the gap (though the crossing (0/−1) lies only 0.35 eV inside the conduction band).", "Counting from the valence-band top, the study from r²SCAN+rVV10's energies, in HSE06's gap of 1.42 eV on r²SCAN's structure, has (+2/+1) at 0.16 eV; (+1/0) at 0.61 eV.", "At a charge of +2, it has 1 As at 2.54 Å and 3 Sb at 2.67 Å, where Al had 1 As at 2.52 Å and 3 Sb at 2.65 Å. At a charge of +1, with one unpaired electron and 55% of the atoms' spin on one As and two Sb, it has 1 As at 2.68 Å and 3 Sb at 2.70 Å, where Al had 1 As at 2.52 Å and 3 Sb at 2.65 Å. At a charge of 0, it has 3 Sb at 2.71 Å and 1 As at 2.80 Å, where Al had 1 As at 2.52 Å and 3 Sb at 2.65 Å.", "At a charge of −2 it can rearrange, but the best such structure that was found misses being stable by 0.66 eV where it comes nearest: it has 1 As at 2.70 Å, 3 Sb at 2.71 to 3.37 Å and 1 Al at 2.86 Å, where Al had 1 As at 2.52 Å and 3 Sb at 2.65 Å, and lies 1.0 Å off the site.", "The defect's own relaxation in HSE06 gained 0.01 eV at +2, 0.00 eV at +1, 0.01 eV at 0, 0.01 eV at −1, 0.01 eV at −2, 0.01 eV at −3 and 0.01 eV at −4.", "At a charge of +1 the defect can capture an electron from the conduction-band bottom, which frees 0.75 eV. The atoms then move, by 2.2 amu^½ Å in mass-weighted distance, and give 0.13 eV to phonons, so the emission peaks at 0.62 eV. Of that relaxation, 0.02 eV is the correction for the cell's size, mostly for the ions' polarisation beyond it. The motion and its forces are only those within the cell. By the forces that set off that motion, the phonons' mean energy is 26 meV, and so the Huang–Rhys factor is 5.1. That makes the band 0.14 eV wide at half its height in the cold, and 0.20 eV at 300 K. The two states' parabolas cross 0.75 eV up, which is the classical barrier to capture without light. Any error in HSE06's gap passes into these energies. Stiff modes rule the phonons' mean energy, so the Huang–Rhys factor is a lower bound. In our one test, HSE06 put the emission of C in GaN 0.6 eV too low.", "That near the valence-band top, and at so high a charge, (+2/+1) may not lie in the gap at all, given the error of the correction for the cell's size."]}, "run_times": {"this_property": ["Our DFT code, r²SCAN single point, 2 runs (8 atoms): 6 s (54 k-points) and 7 s (256 k-points) on 4 vCPUs (AMD EPYC).", "Our DFT code, r²SCAN single point with band energies, 3 runs (8 atoms): from 5 s (54 k-points, bands at 4 k-points) to 6 s (5×5×5 k-mesh, bands at 4 k-points) on 4 vCPUs (AMD EPYC), summing to 17 s.", "Our DFT code, HSE06 single point with band energies (8 atoms, 5×5×5 k-mesh, bands at 1 k-point): 32 s on 16 vCPUs (AMD EPYC).", "Our DFT code, r²SCAN DFPT Γ-point phonons, permittivity and Born charges with their ground state (8 atoms, 5×5×5 k-mesh, 5×5×5 k-mesh for the density and further k-points of its own for the field's response): 25 s on 16 vCPUs (AMD EPYC).", "pydefect, finite-size charge corrections, 35 runs: 2 to 3 s each on 4 vCPUs, summing to 72 s.", "Its runs, timed or not, include those on the perfect crystal, and the semilocal search for the defect's structures."]}}